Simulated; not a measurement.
{"formula": "LiAgCu2Cl4", "space_group": "I-42m", "property": "relaxed structure and formation energy", "method": {"name": "r²SCAN", "program": "dft", "known_error": "On oxides and halides in our tests, it missed measured formation enthalpies by 0.07 eV per atom and volumes by 1% on average. Its competing phases and elements may have used any of our builds. Put on one zero, their energies agreed within 0.13 meV per atom in nine of ten, but about one magnetic run in fifty ended in another state."}, "notes": ["A learned potential took the relaxation's first steps, and DFT finished it. No distortion of lower symmetry was looked for, except any that an order of spins or orbitals brings, so the crystal may be unstable against one.", "The hull is built from a list of measured and predicted phases of these elements, in the same method. Most of those were relaxed by a learned potential and then loosely by DFT, which in a few left the potential's cell as it was.", "In our tests the cohesive energies of 22 transition metals missed by 0.4 eV per atom on average, and a compound carries its elements' errors in proportion.", "The formation energy is relative to bcc Li, fcc Ag, fcc Cu and Cl₂ molecules.", "Our list of phases has no other structure of this formula, so none was compared.", "r²SCAN binds monovalent Cu in halides too weakly against divalent Cu and the metal, by 0.3 to 0.5 eV for each Cu atom in our tests against measurement. So it makes the real CuCl, CuBr and CuI unstable, and halides with less Cu too stable.", "r²SCAN puts Cu's and Ag's filled d levels too high, so such a compound's gap is typically 1 to 2 eV too narrow, and can close."], "structure": {"cell": {"a": 5.551, "c": 10.974}, "sites": [["Li", "2a", 0, 0, 0], ["Ag", "2b", 0, 0, 0.5], ["Cu", "4d", 0, 0.5, 0.25], ["Cl", "8i", 0.232, 0.232, 0.1361]], "relaxed_in": "r²SCAN", "before_relaxation": {"source": "a calculated one from the Alexandria database", "space_group": "I-42m", "cell": {"a": 5.586, "c": 11.21}, "sites": [["Li", "2a", 0, 0, 0], ["Ag", "2b", 0, 0, 0.5], ["Cu", "4d", 0, 0.5, 0.25], ["Cl", "8i", 0.2331, 0.2331, 0.1363]]}}, "values": {"formation_energy_eV_per_atom": -0.937, "energy_above_hull_meV_per_atom": 45, "cohesive_energy_eV_per_atom": 3.12, "band_gap_eV": 1.4, "gap_is_direct": true, "least_direct_gap_eV": 1.4, "density_g_per_cm3": 3.77, "volume_Å3_per_atom": 21.13, "magnetic_order": "none", "dimensions_of_bonding": 3, "is_polar": false, "nearest_neighbours_Å": {"Cu–Cl": 2.33, "Li–Cl": 2.36, "Ag–Cl": 2.58}, "neighbours": {"Li": "4 Cl at 2.36 Å [LiCl₄ tetrahedron, angles 101 to 114°]", "Ag": "4 Cl at 2.58 Å [AgCl₄ tetrahedron]", "Cu": "4 Cl at 2.33 Å [CuCl₄ tetrahedron, angles 107 to 115°]", "Cl": "2 Cu at 2.33 Å, 1 Li at 2.36 Å and 1 Ag at 2.58 Å"}, "shortest_distances_of_other_pairs_Å": {"Li–Cu": 3.9, "Ag–Cu": 3.9, "Li–Ag": 3.92, "Cu–Cu": 3.92}, "lowest_mixture_of_other_formulas": [{"formula": "Cu3Cl4", "space_group": "I-42m", "share_of_atoms": 0.438, "formation_energy_eV_per_atom": -0.693, "structure_is_from": "OQMD"}, {"formula": "AgCl", "space_group": "Fm-3m", "share_of_atoms": 0.25, "formation_energy_eV_per_atom": -0.642, "structure_is_from": "the Materials Project"}, {"formula": "LiCl", "space_group": "Fm-3m", "share_of_atoms": 0.25, "formation_energy_eV_per_atom": -2.071, "structure_is_from": "the Materials Project"}, {"formula": "Cu", "share_of_atoms": 0.062}], "energy_above_that_mixture_meV_per_atom": 45}, "notes_on_the_results": {"notes": ["Through its 4 Cl, Li shares corners with 4 Ag and 8 Cu. Through its 4 Cl, Ag shares corners with 4 Li and 8 Cu. Through its 4 Cl, Cu shares corners with 4 Li, 4 Ag and 4 Cu (Cu–Cl–Cu 115°).", "No moments survive from a start with parallel spins.", "The band gap is direct, at Γ."]}, "run_times": {"relaxation_and_ground_state": ["The learned potential PET-MAD, first guess at the structure, which DFT may not use (8 atoms): 12 s on 4 vCPUs (Intel Xeon).", "r²SCAN single point, 2 runs (8 atoms): 12 s (245 k-points) and 18 s (75 k-points, spin-polarised) on 4 vCPUs (Intel Xeon).", "r²SCAN relaxation (8 atoms, 75 k-points, 5 steps): 11 s on 4 vCPUs (Intel Xeon).", "r²SCAN single point with band energies, 2 runs (8 atoms, 75 k-points): 9 s (bands at 3 k-points) and 17 s (bands at 61 k-points) on 4 vCPUs (Intel Xeon).", "Together these used 5.3 vCPU-minutes."]}}